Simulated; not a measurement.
{"material": "amorphous Si₆₇Ta₂₄Y₉ oxynitride with 18% N", "family": "silicate, aluminate and oxynitride glasses", "design": {"Al": 0, "Mg": 0, "Sr": 0, "La": 0, "Y": 9, "Sc": 0, "Ta": 24, "Ti": 0, "nitrogen": 18}, "nominal_atomic_percent": {"Si": 23.07, "Ta": 8.27, "Y": 3.1, "O": 53.76, "N": 11.8}, "method": "A learned potential (a NEP fitted to r²SCAN) cooled 15 melts of about 399 atoms from 3918 K at 7 K/ps in LAMMPS. Its dynamics became unstable in 1 more. Anions were kept from pairing in the melts, and any percentage of N in the name is of the anions. The densities and neighbours are the potential's, at 300 K, over the 15 that stayed amorphous. The mean coordination counts the anions around a cation, which lie within 2.1 Å of Si, 2.6 Å of Ta and 3 Å of Y, or 0.1 Å more for nitrogen. The neighbours are counted in the same way. The rest are means over small cells, which the potential quenched faster. r²SCAN in the DFT code relaxed the atoms without spin, in a cell whose volume the potential had set, and HSE06 was run on the result. A gap lies between a cell's highest filled and lowest empty levels at Γ, so tail and defect states count. The formation energy is from the elements' crystals and O₂ and N₂ molecules, with no correction. The quench is many orders of magnitude faster than any real melt's, and the glass has no hydrogen or pores, so a deposited film may be denser or lighter. This composition may crystallise, unmix or lose nitrogen when it is really melted.", "check_against_measurements": {"summary": "This method's density was compared with 56 measurements on bulk silicate, aluminate and oxynitride glasses, of which 23 were new after the potential's last refit. It was 4% low on average and 11% low at worst, in the only glass with Ta, and a change between two glasses was off by 3.7% (root mean square). Only one glass had Ti, and every one with nitrogen also had Mg, Sr, Sc, Y or La. The number density is the same quantity over the known mean mass, so it has the same errors. No deposited film was compared, and nor was any gap, formation energy or coordination number.", "properties": {"density": {"bar": "met", "least_change_taken_as_resolved": "8%"}, "number density": {"bar": "met", "least_change_taken_as_resolved": "8%"}}}, "density_g_per_cm3": {"mean": 3.955, "standard_error": 0.018}, "atoms_per_nm3": {"mean": 69.128, "standard_error": 0.302}, "mean_coordination": {"mean": 4.453, "standard_error": 0.013}, "formation_energy_ev_per_atom": {"mean": -2.587, "standard_error": 0.008}, "r2scan_gap_ev": {"mean": 2.856, "standard_error": 0.083}, "hse06_gap_ev": {"mean": 3.787, "standard_error": 0.094}, "each_glass_density_g_per_cm3": [4.002, 4.058, 3.833, 3.886, 3.959, 3.973, 4.006, 3.89, 3.966, 4.028, 3.976, 4.04, 3.833, 3.953, 3.917], "neighbours": {"Si": {"O": {"number": 3.179, "distance_angstrom": 1.634}, "N": {"number": 0.825, "distance_angstrom": 1.721}}, "Ta": {"O": {"number": 3.62, "distance_angstrom": 1.983}, "N": {"number": 1.489, "distance_angstrom": 2.011}}, "Y": {"O": {"number": 5.06, "distance_angstrom": 2.365}, "N": {"number": 1.0, "distance_angstrom": 2.455}}}, "small_cells": {"asked": 6, "relaxed": 6, "with_hse06": 6, "whose_relaxation_ended_early": 0, "with_crystalline_order": 0}, "run_times": ["a learned potential's quench at 7 K/ps in LAMMPS, 4 melts to a run, 4 runs (398 to 403 atoms): 2,854 to 4,070 s each on 4 vCPUs (AMD EPYC, Intel Xeon).", "a learned potential's quench of 6 small cells in LAMMPS (78 atoms): 203 s on 4 vCPUs (AMD EPYC).", "r²SCAN relaxation, 6 runs (78 to 81 atoms): 22 to 74 s each on 16 vCPUs (AMD EPYC, Intel Xeon).", "r²SCAN single point, 6 runs (78 to 81 atoms): 8 to 14 s each on 16 vCPUs (AMD EPYC, Intel Xeon).", "HSE06 single point, 6 runs (78 to 81 atoms): 14 to 33 s each on 16 vCPUs (AMD EPYC, Intel Xeon)."]}